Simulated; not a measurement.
{"formula": "AgCu2InF8", "space_group": "I-4", "property": "magnetic ground state among collinear orders", "method": {"name": "r²SCAN", "program": "dft", "known_error": "On insulators without a U in our tests, it told rightly whether a magnet has a net moment or is an antiferromagnet in 124 of 135, missed measured ordered moments by 0.4 μB on average, and gave an order to 9 of 22 that really have none. Its competing phases and elements may have used any of our builds. Put on one zero, their energies agreed within 0.13 meV per atom in nine of ten, but about one magnetic run in fifty ended in another state."}, "notes": ["The moments are spins alone, and a site's is that within a sphere whose radius is about 0.4 of its atom's shortest bond.", "A label such as Cu1 counts that element's sites, in the structure's order."], "caution": "Some of these results are doubtful; see the notes after them.", "structure": {"cell": {"a": 5.406, "c": 10.274}, "sites": [["Ag", "2a", 0, 0, 0], ["Cu", "2b", 0, 0, 0.5], ["Cu", "2c", 0, 0.5, 0.25], ["In", "2d", 0, 0.5, 0.75], ["F", "8g", 0.1277, 0.3004, 0.5689], ["F", "8g", 0.1917, 0.7744, 0.1952]], "relaxed_in": "r²SCAN", "starting_structure": "a calculated one from the Alexandria database"}, "values": {"magnetic_order": "ferromagnetic", "kind_of_order_is_decided_in_this_method": false, "net_moment_μB_per_formula_unit": 2.0, "magnetisation_T": 0.16, "site_moments_μB": {"Ag": 0.06, "Cu1": 0.75, "Cu2": 0.74, "F1": 0.05, "F2": 0.05}, "list_of_orders": [{"order": "parallel spins", "energy_meV_per_magnetic_atom": 0}, {"order": "spins opposed in half of the Cu1–Cu2 pairs at 3.73 Å, none of the Cu1–Cu1 pairs at 5.41 Å and none of the Cu2–Cu2 pairs at 5.41 Å", "energy_meV_per_magnetic_atom": 0.3}, {"order": "spins opposed in 1/4 of the Cu1–Cu2 pairs at 3.73 Å, half of the Cu1–Cu1 pairs at 5.41 Å and half of the Cu2–Cu2 pairs at 5.41 Å", "energy_meV_per_magnetic_atom": 0.4}, {"order": "spins opposed in all of the Cu1–Cu2 pairs at 3.73 Å, none of the Cu1–Cu1 pairs at 5.41 Å and none of the Cu2–Cu2 pairs at 5.41 Å", "energy_meV_per_magnetic_atom": 0.6}]}, "ground_state": {"method": "r²SCAN", "program": "dft", "energy_above_hull_meV_per_atom": 87}, "notes_on_the_results": {"notes": ["By their coarse meshes of k-points, the list's energies can be several meV off.", "The lowest orders that were compared lie within 1 meV per magnetic atom of each other, so in this method the crystal would order only below about 10 K, if at all, unless other pairs of spins couple more strongly.", "The magnetic order is undecided, since the lowest states are too close to rank with confidence. One of them has opposed spins and no net moment, and the values are for another.", "This is the lowest state found from eight collinear starts. The list's distances and energies, per Cu, are from rougher runs with fewer k-points, on the structure relaxed from parallel spins. With the full k-points, and relaxed only where that promised a gain, the best other state lies 0.3 meV per Cu higher. In the rougher runs, an opposed order at +0.4 meV per Cu has a gap in r²SCAN that is 0.08 eV wider than parallel spins'. The list leaves out further states, from +0.8 up.", "Without a U, the gap in r²SCAN of a compound with moments on an open d shell can be several times too narrow."]}}